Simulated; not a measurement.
{"film": "amorphous TeO₂", "guest": "Ti", "charge": "0", "method": "Plane-wave PAW DFT in our DFT code, at Γ, in fixed periodic cells with one added atom of the guest. Many starts were proposed by a learned potential, and r²SCAN found every structure here, with a cutoff of 330 eV, coarse grids and a held total spin. Energies are single points at those structures, with a free spin and the program's search for lower electronic states, in r²SCAN, r²SCAN+rVV10 and PBEsol at 570 eV, and in HSE06 and DD-PBE0 at 510 eV. (The cutoffs are smooth, and the program's warnings quote their upper ends, 10% higher.) Another method may prefer another site, spin or path than r²SCAN's. DD-PBE0 is PBE0 with 1/ε∞ of exact exchange, here 0.22. A full shell with a wide gap was tested for a magnetic state only in r²SCAN. There is no spin–orbit coupling, and no thermal or zero-point term. A cell's highest filled and lowest empty Kohn–Sham levels are given where they lie at the guest, shifted for its images, which can put them outside the gap.", "cells": "The film is modelled by 6 periodic cells, with no surface, which were chosen from 8 for a low energy and a wide gap. First the learned potential PET-MAD-S 1.6 quenched them from the melt at a median rate of about 50 K/ps, with springs to keep hot anions from pairing. r²SCAN, in an earlier build of our DFT code, then aged each by keeping whichever of over 100 local disturbances lowered it, and r²SCAN+rVV10 relaxed it to zero stress. This record uses 2 of them.", "check_against_measurements": "This film and charge haven't been checked. In the method's main check, which it missed, singly charged ions' barriers in SiO₂ and As₂Se₃ were about a quarter too low. Six looser comparisons were from 56% too low to 31% too high, and four disputed or doubtful measurements were missed by factors of 2 to 9.", "known_errors": "Cells' barriers scatter by a median 21% of their mean. A missed chain leaves a barrier too high, and a missed site too low. Searched twice as hard from another seed, 11 barriers under 2.8 eV moved by a mean of 7% (37% at worst). Higher ones are usually too high: 11 moved by a mean of 12% (39% at worst), mostly downwards. The RPA, at r²SCAN's structures, differed from 113 full shells' barriers by a mean of 4%, and VASP's r²SCAN from 14 barriers by 1%. In cells four times as large, 9 barriers at charge +1 moved by a mean of 1.4%, and 3 other saddles weren't found again. Real films have rarer and deeper traps, and other defects, than a few small cells do.", "film_alone": {"atoms_in_a_cell": {"O": 68, "Te": 34}, "density_g_per_cm3": 5.61, "r²SCAN_permittivity_at_Γ_as_a_median_of_three_cells": {"static": 24.56, "optical": 4.49}, "gap_at_Γ_eV": {"r²SCAN": 3.12, "r²SCAN+rVV10": 3.09, "PBEsol": 2.74, "HSE06": 3.91, "DD-PBE0": 4.42}}, "definitions": "A cell's barrier is the highest top on the lowest chain of hops found that takes the guest from its lowest site to a site at least 10 Å away, and counts from the lowest site. The search, in r²SCAN, pulled the guest from the low sites in many directions, ran elastic bands between some of them, converged the saddles that mattered, and relaxed to both sides of each. The other methods were run only at the first site and r²SCAN's one or two highest tops, so they can miss their own highest. It's that atom's own barrier, with no field and no other defect. The charge is the whole cell's, and the barrier has no correction for its images. The film's strain energy is that of its atoms as they stand, with the guest taken away, over the untouched film. Its lasting change compares the last site with the first, each emptied and relaxed. Two of the film's atoms count as bonded up to 0.33 Å over their covalent radii's sum, unless both are Si, Ge, B or P and they share two or more N, O or C neighbours. A bond is listed as broken or made only if their distance also changes by over 0.5 Å, and a metal's contacts with metals, Si or Ge aren't listed.", "this_charge's_mean_energy_over_the_stablest_at_mid-gap_eV": {"r²SCAN": 0.0, "HSE06": 0.36}, "mean_barrier_eV": {"r²SCAN": 3.74, "r²SCAN+rVV10": 3.71, "PBEsol": 3.36, "HSE06": 3.8, "DD-PBE0": 3.76}, "methods_spread_percent_of_r²SCAN's": 12, "methods_agree_on_the_cells'_order": true, "rates": {"about": "log₁₀ of the rate a second of such a move, from each method's mean barrier, with an assumed prefactor of 10¹³ a second, no field, and the film and the charge unchanged. An error of 0.2 eV is 1.5 powers of ten at 400 °C.", "100 °C": {"r²SCAN": -37.5, "r²SCAN+rVV10": -37.1, "PBEsol": -32.4, "HSE06": -38.3, "DD-PBE0": -37.8, "r²SCAN's_slowest_and_fastest_cells": [-43.0, -32.0]}, "400 °C": {"r²SCAN": -15.0, "r²SCAN+rVV10": -14.8, "PBEsol": -12.2, "HSE06": -15.5, "DD-PBE0": -15.2, "r²SCAN's_slowest_and_fastest_cells": [-18.0, -12.0]}}, "by_cell": {"cell 1": {"search": "1069 pulls (442 of them drawing together atoms of the film that had lost a bond) and 25 bands met 700 sites and 47 converged saddles, in 63,864 force calls, of which the last 7,057 gained little or nothing. It had gone on from a lower site that was found after it first ended.", "barrier_eV": {"r²SCAN": 3.33, "r²SCAN+rVV10": 3.31, "PBEsol": 3.07, "HSE06": 3.37, "DD-PBE0": 3.35}, "r²SCAN": {"lowest_site": {"film's_bonds_changed": {"broken": {"Te–O": 10}, "made": {"Te–O": 4, "Te–Te": 1}}, "neighbours_Å": "O 1.80, O 1.91, O 1.92, O 1.96, O 2.02, O 2.18", "guest's_Bader_charge_e": 2.36, "cell's_moment_μB": 0, "film's_strain_energy_eV": 11.07, "atoms_within_3.6_Å_of_the_guest_xyz": "O 0.70 -1.44 0.82; O -0.63 0.89 1.57; O -1.69 -0.76 -0.49; O 0.86 -0.24 -1.74; O 1.70 1.07 0.21; O -0.75 1.82 -0.93; Te 2.49 0.77 -1.70; Te -1.47 2.56 1.71; Te -3.34 -0.93 0.42; Te 0.55 -2.39 2.59"}, "highest_top": {"distance_from_the_lowest_site_Å": 8.3, "film's_bonds_changed_since_then": {"broken": {"Te–O": 15}, "made": {"Te–O": 12}}, "neighbours_Å": "O 1.75, O 1.87, O 1.91, O 2.00, O 2.07, O 2.62", "guest's_Bader_charge_e": 2.3, "cell's_moment_μB": 0, "film's_strain_energy_eV": 13.25, "atoms_within_3.6_Å_of_the_guest_xyz": "O -0.30 0.14 -1.72; O 1.18 1.14 0.91; O 0.70 -1.74 0.37; O -1.58 -0.71 1.00; O -1.17 1.68 0.31; O 2.32 -0.32 -1.17; Te 0.12 2.59 1.50; Te 2.47 -1.93 -0.36; Te -2.36 -2.12 0.02; O -0.20 0.66 3.28; Te -1.71 0.05 -3.11; O -3.04 0.10 -1.83"}, "hops": [{"top_eV": 2.87, "top_is": "the highest point of a pull or a band, as no saddle converged", "neighbours_at_the_top_Å": "O 1.75, O 1.84, O 1.90, O 2.12, O 2.21, O 2.42", "next_site_eV": 1.19, "neighbours_there_Å": "O 1.77, O 1.88, O 1.91, O 1.94, O 1.97", "guest_moves_Å": 2.0, "film's_largest_move_Å": 1.9, "lesser_sites_passed": 6}, {"top_eV": 2.21, "top_is": "the highest point of a pull or a band, as no saddle converged", "neighbours_at_the_top_Å": "O 1.79, O 1.80, O 1.83, O 1.89, O 2.47", "next_site_eV": 1.39, "neighbours_there_Å": "O 1.82, O 1.89, O 1.96, O 1.99, O 2.11, O 2.20", "guest_moves_Å": 1.0, "film's_largest_move_Å": 1.0, "lesser_sites_passed": 1}, {"top_eV": 3.17, "top_is": "the highest point of a pull or a band, as no saddle converged", "neighbours_at_the_top_Å": "O 1.77, O 1.85, O 1.92, O 1.93, O 2.02", "next_site_eV": 0.92, "neighbours_there_Å": "O 1.77, O 1.83, O 1.93, O 1.97, O 2.02", "guest_moves_Å": 0.8, "film's_largest_move_Å": 1.0}, {"top_eV": 3.27, "neighbours_at_the_top_Å": "O 1.79, O 1.85, O 1.93, O 1.95, O 2.13, O 2.80", "next_site_eV": 1.45, "neighbours_there_Å": "O 1.82, O 1.85, O 1.86, O 1.90, O 2.16", "guest_moves_Å": 4.0, "film's_largest_move_Å": 1.8, "lesser_sites_passed": 7}, {"top_eV": 2.18, "neighbours_at_the_top_Å": "O 1.71, O 1.85, O 1.87, O 1.94, O 2.76, Te 3.35", "next_site_eV": 1.49, "neighbours_there_Å": "O 1.81, O 1.88, O 1.93, O 1.97, O 1.99, O 2.35", "guest_moves_Å": 2.0, "film's_largest_move_Å": 2.6, "lesser_sites_passed": 7}, {"top_eV": 3.33, "neighbours_at_the_top_Å": "O 1.75, O 1.87, O 1.91, O 2.00, O 2.07, O 2.62", "next_site_eV": 2.12, "neighbours_there_Å": "O 1.77, O 1.96, O 1.98, O 1.99, O 2.05, O 2.11", "guest_moves_Å": 3.3, "film's_largest_move_Å": 2.9, "lesser_sites_passed": 6}], "film's_bonds_changed_at_the_end": {"broken": {"Te–O": 19}, "made": {"Te–O": 19}}, "lasting_change_in_the_film_eV": -1.61}}, "cell 2": {"search": "460 pulls (197 of them drawing together atoms of the film that had lost a bond) and 10 bands met 357 sites and 18 converged saddles, in 29,372 force calls, of which the last 8,358 gained little or nothing.", "barrier_eV": {"r²SCAN": 4.14, "r²SCAN+rVV10": 4.11, "PBEsol": 3.65, "HSE06": 4.23, "DD-PBE0": 4.17}, "r²SCAN": {"lowest_site": {"film's_bonds_changed": {"broken": {"Te–O": 7}, "made": {"Te–O": 5, "Te–Te": 1}}, "neighbours_Å": "O 1.77, O 1.89, O 1.90, O 2.05, O 2.08", "guest's_Bader_charge_e": 2.26, "cell's_moment_μB": 0, "lowest_empty_level": {"over_the_film's_valence_edge_eV": 3.04, "share_on_the_guest": 0.46}, "film's_strain_energy_eV": 9.01, "atoms_within_3.6_Å_of_the_guest_xyz": "O -0.04 0.20 -1.75; O -0.24 -1.85 0.31; O -1.83 0.45 0.27; O 0.61 1.84 0.69; O 1.97 -0.58 -0.38; Te 1.97 -0.54 -2.28; Te 1.06 0.82 2.81; Te 0.12 -2.82 1.90; O -1.48 -1.72 2.63; O 0.87 -2.06 -2.73; Te -0.44 2.78 -2.16"}, "highest_top": {"distance_from_the_lowest_site_Å": 6.1, "film's_bonds_changed_since_then": {"broken": {"Te–O": 18, "Te–Te": 1}, "made": {"Te–O": 17, "Te–Te": 2}}, "neighbours_Å": "O 1.79, O 1.86, O 1.90, O 2.04, O 2.14, O 2.44", "guest's_Bader_charge_e": 2.27, "cell's_moment_μB": 0, "film's_strain_energy_eV": 13.62, "atoms_within_3.6_Å_of_the_guest_xyz": "O 0.55 -1.06 -1.33; O -0.06 -0.15 1.85; O -1.29 0.77 -1.17; O 0.84 1.83 -0.30; O -1.64 -1.35 0.26; O 2.42 0.06 0.31; Te -0.65 -0.08 -2.75; Te 2.34 2.07 0.83; Te 0.66 -1.75 2.77; O -0.36 2.89 2.04"}, "hops": [{"top_eV": 2.45, "top_is": "the highest point of a pull or a band, as no saddle converged", "neighbours_at_the_top_Å": "O 1.74, O 1.81, O 1.86, O 2.00", "next_site_eV": 0.12, "neighbours_there_Å": "O 1.78, O 1.88, O 1.90, O 2.05, O 2.11", "guest_moves_Å": 0.1, "film's_largest_move_Å": 0.9, "lesser_sites_passed": 3}, {"top_eV": 4.13, "top_is": "the highest point of a pull or a band, as no saddle converged", "neighbours_at_the_top_Å": "O 1.69, O 1.83, O 1.93, O 2.05, O 2.21", "next_site_eV": 1.7, "neighbours_there_Å": "O 1.79, O 1.79, O 1.81, O 1.85", "guest_moves_Å": 4.4, "film's_largest_move_Å": 3.6, "lesser_sites_passed": 8}, {"top_eV": 3.49, "top_is": "the highest point of a pull or a band, as no saddle converged", "neighbours_at_the_top_Å": "O 1.79, O 1.81, O 1.84, O 1.88, O 2.62", "next_site_eV": 1.65, "neighbours_there_Å": "O 1.77, O 1.88, O 1.90, O 1.98, O 2.00", "guest_moves_Å": 0.6, "film's_largest_move_Å": 1.5}, {"top_eV": 4.14, "neighbours_at_the_top_Å": "O 1.79, O 1.86, O 1.90, O 2.04, O 2.14, O 2.44", "next_site_eV": 1.49, "neighbours_there_Å": "O 1.79, O 1.82, O 1.84, O 1.87, O 2.33", "guest_moves_Å": 3.8, "film's_largest_move_Å": 3.6, "lesser_sites_passed": 5}, {"top_eV": 3.23, "top_is": "the highest point of a pull or a band, as no saddle converged", "neighbours_at_the_top_Å": "O 1.80, O 1.82, O 1.83, O 1.85, O 2.39", "next_site_eV": 1.43, "neighbours_there_Å": "O 1.82, O 1.84, O 1.86, O 1.98, O 1.98", "guest_moves_Å": 2.3, "film's_largest_move_Å": 1.8, "lesser_sites_passed": 1}, {"top_eV": 3.14, "top_is": "the highest point of a pull or a band, as no saddle converged", "neighbours_at_the_top_Å": "O 1.76, O 1.83, O 1.87, O 1.94, O 2.45, Te 3.24", "next_site_eV": 2.01, "neighbours_there_Å": "O 1.81, O 1.84, O 1.88, O 1.98, O 2.04", "guest_moves_Å": 3.2, "film's_largest_move_Å": 2.1, "lesser_sites_passed": 2}], "film's_bonds_changed_at_the_end": {"broken": {"Te–O": 25, "Te–Te": 1}, "made": {"Te–O": 23}}, "lasting_change_in_the_film_eV": -1.84}}}, "run_times": ["further relaxations at one charge, in r²SCAN at the searches' cutoff, in our DFT code, 2 runs (103 atoms): 147 to 150 s each on one H100.", "a stretch of the search for hops, in r²SCAN at the searches' cutoff, in our DFT code, 6 runs (103 atoms): 315 to 3,497 s each on one H100.", "searches for saddles and their ends with a learned potential, and not DFT, 6 runs (103 atoms): 669 to 1,032 s each on one shared H100.", "relaxations of the film with the guest taken out, in r²SCAN at the searches' cutoff, in our DFT code, 3 runs (102 atoms): 534 to 2,040 s each on 4 vCPUs (AMD EPYC 9755).", "single points in r²SCAN, with the search for lower states, in our DFT code, 9 runs (102 to 103 atoms): 144 to 2,082 s each on 8 vCPUs (AMD EPYC 9755).", "single points in r²SCAN, then r²SCAN+rVV10, then PBEsol, with the search for lower states, in our DFT code, 6 runs (103 atoms): 223 to 374 s each on 8 vCPUs (AMD EPYC 9755).", "single points in HSE06, then DD-PBE0, with the search for lower states, in our DFT code, 6 runs (103 atoms): 29 to 45 s each on one H100."]}